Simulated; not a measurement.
{"formula": "Tl3NbS4", "space_group": "P-1", "property": "orbital make-up of the electronic states", "method": {"name": "r²SCAN+rVV10, with Löwdin's projections of the states", "program": "our DFT code", "known_error": "In our tests on 61 crystals, our DFT code and VASP agreed within 0.05 eV on a centre and 1 point on a share nine times in ten, but another choice of orbitals often changes a share by 10 to 60% of itself, and typically moves a centre by 0.1 eV, or by 0.3 for an early metal's d and 0.7 for a metal's p."}, "notes": ["Our DFT code projects the states on free atoms' orbitals, made orthogonal by Löwdin's method, and our own script averages over energy, so counts and shares are approximate.", "A shell's centre is the mean energy of the middle 80% of its filled states, over all its element's atoms, and its marks are the means around their 10% and 90% points. Its count includes its share of the bonds, so a formally empty shell has one too.", "Energies are from the valence-band top, and states are counted down to −17 eV. A shell may have gaps between its marks, so its centre is a mean and needn't be a level. Weight in a distant band can pull a mark far out, and the centre too.", "The shares of the highest filled and the lowest empty state are means over any states that are degenerate with them. Those within 0.3 eV can differ, since a flatter band nearby can outweigh that state.", "The rest of the states lies in shells that aren't named, such as most elements' outer s, or in no orbital, as between the atoms. Most metals' empty p shells aren't projected on, so their neighbours' counts and shares take in part of that weight.", "These states are calculated without spin–orbit coupling, which would split Tl 6p.", "The remaining notes are on the crystal's structure and ground state.", "The gap in r²SCAN+rVV10 is typically 20 to 30% too narrow, by our tests.", "With spin–orbit coupling a gap in r²SCAN+rVV10 is usually too narrow, so it needn't be nearer the real one than the gap without."], "values": {"filled_shells": {"Tl 6s": {"electrons_per_atom": 1.9, "centre_eV": -3.73, "lower_mark_eV": -5.4, "upper_mark_eV": -0.6}, "Tl 6p": {"electrons_per_atom": 0.9, "centre_eV": null, "lower_mark_eV": null, "upper_mark_eV": -0.8}, "Nb 4d": {"electrons_per_atom": 3.8, "centre_eV": null, "lower_mark_eV": null, "upper_mark_eV": -0.9}, "S 3p": {"electrons_per_atom": 4.5, "centre_eV": -1.71, "lower_mark_eV": -3.7, "upper_mark_eV": -0.4}}, "shares_within_0.3_eV_of_the_valence_band_top_percent": {"S 3p": 72, "Tl 6s": 18, "Nb 4d": 4, "Tl 6p": 4, "the rest": 2}, "shares_within_0.3_eV_of_the_conduction_band_bottom_percent": {"Nb 4d": 47, "Tl 6p": 28, "S 3p": 18, "Tl 6s": 1, "the rest": 6}, "shares_of_the_highest_filled_state_percent": {"S 3p": 75, "Tl 6s": 16, "Tl 6p": 5, "Nb 4d": 2, "the rest": 2}, "shares_of_the_lowest_empty_state_percent": {"Tl 6p": 43, "Nb 4d": 34, "S 3p": 15, "the rest": 7}}, "structure": {"cell": {"a": 6.355, "b": 6.389, "c": 11.556, "alpha": 94.67, "beta": 95.64, "gamma": 105.58}, "sites": [["Tl", "2i", 0.0364, 0.0405, 0.2799], ["Tl", "2i", 0.2485, 0.7554, 0.0025], ["Tl", "2i", 0.2774, 0.7353, 0.4962], ["Nb", "2i", 0.4587, 0.4683, 0.7547], ["S", "2i", 0.1835, 0.5362, 0.2355], ["S", "2i", 0.2798, 0.2936, 0.5759], ["S", "2i", 0.2936, 0.2987, 0.9024], ["S", "2i", 0.4606, 0.8255, 0.7638]], "relaxed_in": "r²SCAN+rVV10", "starting_structure": "a calculated one from the Open Quantum Materials Database"}, "ground_state": {"method": "r²SCAN+rVV10", "program": "our DFT code", "energy_above_hull_meV_per_atom": 0, "magnetic_order": "none"}, "notes_on_the_results": {"notes": ["Part of Tl 6p lies far down, among the s bands, which pull its lower mark down to −11.8 eV, and can pull its centre too, which comes out at −3.84 eV, so neither is given as a value.", "Part of Nb 4d lies far down, among the s bands, which pull its lower mark down to −8.7 eV, and can pull its centre too, which comes out at −2.61 eV, so neither is given as a value."]}, "run_times": {"this_property": ["Our DFT code, r²SCAN+rVV10 single point with density of states (16 atoms, 48 k-points, 405-point k-mesh for the density of states): 88 s on 16 vCPUs (Intel Xeon)."]}}